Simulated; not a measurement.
{"formula": "CdAl4As4Se", "space_group": "R3m", "property": "self-trapping of a carrier as a small polaron", "of": {"carrier": "electron"}, "method": {"name": "r²SCAN supercell at one k-point, searched from several distortions in PBEsol, with the carrier's self-interaction avoided by taking its energy from an orbital of the distorted, neutral cell and its forces from a run with a twentieth of it", "program": "VASP 6.6.1, with our DFT code for the permittivities", "known_error": "In 34 cases in oxides and halides, of which only three were free holes, it agreed with measurement on whether a carrier traps itself."}, "notes": ["A starting distortion around a single atom was calculated for Al, and for no other element. A lower state may have been missed, since the starting structures covered three of the four sites of Al.", "Only a few of the crystal's bonds and sites were distorted, so a trap elsewhere isn't ruled out.", "The remaining notes are on the crystal's structure and ground state.", "The gap in r²SCAN is typically 20 to 30% too narrow, by our tests."], "structure": {"cell": {"a": 4.05, "c": 50.354}, "sites": [["Cd", "3a", 0, 0, 0], ["Al", "3a", 0, 0, 0.1964], ["Al", "3a", 0, 0, 0.4], ["Al", "3a", 0, 0, 0.5944], ["Al", "3a", 0, 0, 0.7982], ["As", "3a", 0, 0, 0.0512], ["As", "3a", 0, 0, 0.2455], ["As", "3a", 0, 0, 0.4491], ["As", "3a", 0, 0, 0.8473], ["Se", "3a", 0, 0, 0.642]], "relaxed_in": "r²SCAN", "starting_structure": "a calculated one, made by putting other elements into a structure from the Materials Project or the Crystallography Open Database and relaxing it with the learned potential PET-OMat"}, "values": {"trapping_energy_eV": 0.0}, "ground_state": {"method": "r²SCAN", "program": "our DFT code", "energy_above_hull_meV_per_atom": 11, "magnetic_order": "none"}, "notes_on_the_results": {"notes": ["The supercell has 70 atoms, and its images lie 10.7 Å apart. In that cell, at one mean-value k-point, away from Γ, VASP relaxed four starting distortions with PBEsol, in which none bound the electron, and then the likeliest of them with r²SCAN. In r²SCAN, at that k-point, the undistorted cell's lowest empty orbital is 48% on Al, 41% on As and 7% on Cd, counting only what lies within spheres about the atoms, which would miss much of it if it is s-like.", "No self-trapped electron was found. From the likeliest starting structure it spread too far to count as localised in both functionals, even when the forces that it exerts on the atoms were artificially increased. So the trapping energy is given as 0. A large polaron, wider than the cell, isn't ruled out."]}, "run_times": {"this_property": ["Our DFT code, r²SCAN single point (10 atoms, 49 k-points): 10 s on 4 vCPUs (AMD EPYC).", "Our DFT code, r²SCAN DFPT Γ-point phonons, permittivity and Born charges with their ground state (10 atoms, 100 k-points, 675-point k-mesh for the density and further k-points of its own for the field's response): 54 s on 16 vCPUs (AMD EPYC)."]}}